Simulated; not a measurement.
{"formula": "FeAl2F9", "space_group": "P-3m1", "property": "relaxed structure and formation energy", "method": {"name": "r²SCAN+U (U = 2.5 eV on Fe)", "program": "dft", "known_error": "On oxides and halides with a U in our tests, it missed measured formation enthalpies by 0.03 eV per atom and volumes by 1% on average. Its competing phases and elements may have used one too. Put on one zero, their energies agreed within 0.13 meV per atom in nine of ten, but about one magnetic run in fifty ended in another state."}, "notes": ["A learned potential took the relaxation's first steps, and DFT finished it. No distortion of lower symmetry was looked for, except any that an order of spins or orbitals brings, so the crystal may be unstable against one.", "The hull is built from a list of measured and predicted phases of these elements, in the same method. Most of those were relaxed by a learned potential and then loosely by DFT, which in a few left the potential's cell as it was.", "The energies of the metals with a U, and of O₂, F₂ and Cl₂, each have a shift that is fitted to measured formation enthalpies.", "In our tests on fluorides of Cr and Co, the method favoured the metal's higher valence by about 0.2 eV per metal atom, which bears on the energy above the hull.", "A label such as F1 counts that element's sites, in the structure's order.", "The formation energy is relative to Fe's fitted energy, fcc Al and F₂'s fitted energy.", "Our list of phases has no other structure of this formula, so none was compared.", "Its gap is called direct or indirect in the zone of the magnetic cell, which is twice as large as the crystal's primitive cell and folds its bands.", "In our tests on five chlorides and bromides, the gap in r²SCAN with a U was up to 1.5 eV too narrow. We have tested no fluoride, whose gap may be several eV too narrow.", "r²SCAN+U can choose the wrong magnetic order, or give one to a crystal that really has none."], "structure": {"cell": {"a": 5.204, "c": 6.405}, "sites": [["Fe", "1a", 0, 0, 0], ["Al", "2d", "1/3", "2/3", 0.3423], ["F", "3f", 0.5, 0, 0.5], ["F", "6i", 0.1721, 0.8279, 0.1773]], "relaxed_in": "r²SCAN+U (U = 2.5 eV on Fe)", "before_relaxation": {"source": "a calculated one, made by putting other elements into a structure from the Materials Project or the Crystallography Open Database and relaxing it with the learned potential PET-OMat", "space_group": "P-3m1", "cell": {"a": 5.263, "c": 6.482}, "sites": [["Fe", "1a", 0, 0, 0], ["Al", "2d", "1/3", "2/3", 0.3421], ["F", "3f", 0.5, 0, 0.5], ["F", "6i", 0.1722, 0.8278, 0.1769]]}}, "values": {"formation_energy_eV_per_atom": -3.445, "energy_above_hull_meV_per_atom": 25, "band_gap_eV": 4.24, "gap_is_direct": false, "least_direct_gap_eV": 4.26, "density_g_per_cm3": 3.1, "volume_Å3_per_atom": 12.52, "magnetic_order": "antiferromagnetic", "kind_of_order_is_decided_in_this_method": true, "net_moment_μB_per_formula_unit": 0.0, "dimensions_of_bonding": 3, "is_polar": false, "nearest_neighbours_Å": {"Al–F": 1.8, "Fe–F": 1.92}, "neighbours": {"Fe": "6 F at 1.92 Å [FeF₆ octahedron]", "Al": "6 F (3 at 1.80 and 3 at 1.81 Å) [AlF₆ octahedron]", "F1": "2 Al at 1.81 Å (180° apart)", "F2": "1 Al at 1.80 Å and 1 Fe at 1.92 Å (Al–F–Fe 180°)"}, "shortest_distances_of_other_pairs_Å": {"Al–Al": 3.62, "Fe–Al": 3.72}, "lowest_mixture_of_other_formulas": [{"formula": "AlF3", "space_group": "R-3c", "share_of_atoms": 0.667, "formation_energy_eV_per_atom": -3.886, "structure_is_from": "the Materials Project"}, {"formula": "FeF3", "space_group": "R-3c", "share_of_atoms": 0.333, "formation_energy_eV_per_atom": -2.638, "structure_is_from": "the Materials Project"}], "energy_above_that_mixture_meV_per_atom": 25}, "notes_on_the_results": {"notes": ["Through its 6 F, Fe shares corners with 6 Al. Through its 6 F, Al shares corners with 3 Fe and 3 Al (Al–F–Al 180°).", "Occupations of the d shells' natural orbitals, out of 1 for each spin, with U = 2.5 eV on Fe: Fe, majority 0.99 × 5 and minority 0.17 × 2, 0.08 × 3."]}, "run_times": {"relaxation_and_ground_state": ["r²SCAN+U single point, 8 runs (spin-polarised): from 7 s (12 atoms, 36 k-points, light settings) to 16 s (12 atoms, 288 k-points) on 4 vCPUs (AMD EPYC), summing to 88 s.", "r²SCAN+U single point (24 atoms, 144 k-points, spin-polarised): 20 s on 16 vCPUs (AMD EPYC).", "r²SCAN+U relaxation (12 atoms, 72 k-points, spin-polarised, 6 steps): 17 s on 4 vCPUs (AMD EPYC).", "r²SCAN+U single point (12 atoms, 36 k-points, light settings): 7 s on 4 vCPUs (AMD EPYC).", "r²SCAN+U single point with band energies, 2 runs (24 atoms, 144 k-points, spin-polarised): 15 s (bands at 24 k-points) and 29 s (bands at 80 k-points) on 16 vCPUs (AMD EPYC).", "Together these used 25 vCPU-minutes."]}}